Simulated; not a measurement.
{"formula": "RbK3Au2Sb2", "space_group": "Pm", "property": "Mössbauer parameters", "of": {"nucleus": "121Sb"}, "method": {"name": "r²SCAN+rVV10", "program": "dft", "known_error": "In our tests its isomer shifts missed 16 measured ones by 0.5 mm/s on average, and its quadrupole couplings missed 83 measured ones of various elements, three of them Sb's, by 10% in the median."}, "notes": ["The parameters are for atoms at rest. Velocities are for the γ ray of 37.13 keV. The coupling is eQVzz, for the ground level's tabulated quadrupole moment Q of −543 mb (Stone, IAEA, INDC(NDS)-0833, 2021). A site's number counts its element's sites in the structure's order.", "The isomer shift is against InSb, from the density at the nucleus by a straight line that is fitted to the measured shifts of 16 sites. In our tests that line put InSb itself at +0.47 mm/s, and not at zero. How well it ranks similar crystals hasn't been tested.", "Spin–orbit coupling is left out, which can move the gradients at and beside Au and Sb. In our tests it moved some heavy elements' by next to nothing, and Bi's in Bi₂Se₃ by over half.", "The remaining notes are on the crystal's structure and ground state.", "Without spin–orbit coupling, a narrow gap in r²SCAN+rVV10 of a compound of Sb, Te, Hg or Tl can be too wide as well as too narrow."], "structure": {"cell": {"a": 6.401, "b": 6.527, "c": 6.751, "beta": 106.55}, "sites": [["Rb", "1a", 0, 0, 0], ["K", "1a", 0.3478, 0, 0.6716], ["K", "1b", 0.0345, 0.5, 0.3141], ["K", "1b", 0.685, 0.5, 0.6434], ["Au", "2c", 0.5224, 0.2534, 0.1567], ["Sb", "1a", 0.7718, 0, 0.4321], ["Sb", "1b", 0.2596, 0.5, 0.8826]], "relaxed_in": "r²SCAN+rVV10", "starting_structure": "a calculated one from the Open Quantum Materials Database"}, "values": {"sites": {"Sb1": {"isomer_shift_mm_per_s": 1.03, "quadrupole_coupling_mm_per_s": 6.69, "Vzz_1e21_V_per_m2": -15.3, "asymmetry": 0.14, "Vzz_axis": "at 87° to its shortest bond (to Au)"}, "Sb2": {"isomer_shift_mm_per_s": 1.04, "quadrupole_coupling_mm_per_s": 5.64, "Vzz_1e21_V_per_m2": -12.9, "asymmetry": 0.27, "Vzz_axis": "at 89° to its shortest bond (to Au)"}}, "mean_isomer_shift_mm_per_s": 1.03}, "ground_state": {"method": "r²SCAN+rVV10", "program": "dft", "energy_above_hull_meV_per_atom": 3, "magnetic_order": "none"}, "notes_on_the_results": {"notes": ["By Löwdin's projections, Sb1's valence shell holds 1.73 s and 4.41 p electrons, of which the p orbital along the axis of Vzz holds 1.63 electrons, and the two across it 1.39 each on average; Sb2's valence shell holds 1.73 s and 4.41 p electrons, of which the p orbital along the axis of Vzz holds 1.62 electrons, and the two across it 1.39 each on average. These counts move charge from anions to cations, so they compare only between sites with like neighbours, and to about 0.03 electron. In our tests such counts followed large changes of a gradient, but not always those of about 10%. In a few test crystals an s electron was worth about −19 mm/s of shift, and a p electron +1."]}, "run_times": {"this_property": ["r²SCAN+rVV10 single point with electric field gradients (8 atoms, 150 k-points): 38 s on 4 vCPUs (Intel Xeon).", "r²SCAN+rVV10 single point (8 atoms, 150 k-points): 70 s on 4 vCPUs (Intel Xeon).", "Together these used 7.2 vCPU-minutes."]}}